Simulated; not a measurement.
{"formula": "PbZrO3", "space_group": "P4mm", "property": "electric field gradients and quadrupole couplings", "method": {"name": "r²SCAN", "program": "dft", "known_error": "In our tests on 74 crystals, 83 quadrupole couplings of various elements lay typically 10% from the measured ones, and within 25% four times in five, though small ones can be far off."}, "notes": ["The gradients are for atoms at rest. Vzz is the tensor's principal value of largest size. A coupling is the size of eQVzz/h, for the isotope's tabulated quadrupole moment Q (Stone, IAEA, INDC(NDS)-0833, 2021). A site's number counts its element's sites in the structure's order.", "Spin–orbit coupling is left out, which can move the gradients at and beside Pb. In our tests it moved some heavy elements' by next to nothing, and Bi's in Bi₂Se₃ by over half.", "We haven't compared a gradient at Pb with measurement, so the known error doesn't cover it.", "The remaining notes are on the crystal's structure and ground state.", "The gap in r²SCAN is typically 20 to 30% too narrow, by our tests.", "With spin–orbit coupling a gap in r²SCAN is usually too narrow, so it needn't be nearer the real one than the gap without."], "caution": "The crystal's structure or ground state is in some doubt; see the notes after the results.", "structure": {"cell": {"a": 4.134, "c": 4.281}, "sites": [["Pb", "1a", 0, 0, 0], ["Zr", "1b", 0.5, 0.5, 0.4279], ["O", "1b", 0.5, 0.5, 0.8878], ["O", "2c", 0.5, 0, 0.3483]], "relaxed_in": "r²SCAN", "starting_structure": "a calculated one from the Open Quantum Materials Database"}, "values": {"sites": {"Pb": {"Vzz_1e21_V_per_m2": -3.05, "asymmetry": 0.0}, "Zr": {"Vzz_1e21_V_per_m2": -0.25, "asymmetry": 0.0, "isotope": "91Zr", "quadrupole_coupling_size_MHz": 1.07, "highest_NQR_line_MHz": 0.321}, "O1": {"Vzz_1e21_V_per_m2": -2.19, "asymmetry": 0.0, "Vzz_axis": "along c (towards a neighbouring Zr)", "isotope": "17O", "quadrupole_coupling_size_MHz": 1.36, "highest_NQR_line_MHz": 0.407}, "O2": {"Vzz_1e21_V_per_m2": 2.78, "asymmetry": 0.26, "Vzz_axis": "at right angles to c", "isotope": "17O", "quadrupole_coupling_size_MHz": 1.72, "highest_NQR_line_MHz": 0.509}}}, "ground_state": {"method": "r²SCAN", "program": "dft", "energy_above_hull_meV_per_atom": 48, "magnetic_order": "none"}, "notes_on_the_results": {"notes": ["By Löwdin's projections, O1's p orbital along the axis of Vzz holds 1.67 electrons, and the two across it 1.66 each on average; O2's p orbital along the axis of Vzz holds 1.64 electrons, and the two across it 1.69 each on average. These counts move charge from anions to cations, so they compare only between sites with like neighbours, and to about 0.03 electron. In our tests an imbalance of under 0.2 electron followed the gradient poorly.", "The remaining notes are on the crystal's structure and ground state.", "Another structure of this formula, a measured one (COD 2003071) in space group Pbam, lies 14 meV per atom below the crystal."]}, "run_times": {"this_property": ["r²SCAN single point with electric field gradients (5 atoms, 500 k-points): 5 s on 4 vCPUs (AMD EPYC).", "r²SCAN single point (5 atoms, 500 k-points): 5 s on 4 vCPUs (AMD EPYC).", "Together these used 40 vCPU-seconds."]}}